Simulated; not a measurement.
{"formula": "Ca2Au3GaAl4", "space_group": "P-4m2", "property": "Mössbauer parameters", "of": {"nucleus": "197Au"}, "method": {"name": "r²SCAN", "program": "dft", "known_error": "Those of linear gold(I) were 11 to 38% too small, and those of square-planar gold(III) up to 1.9 mm/s off, most of all where the measured one is near zero."}, "notes": ["Spin–orbit coupling is left out, which can move the gradients at and beside Au. In our tests it moved some heavy elements' by next to nothing, and Bi's in Bi₂Se₃ by over half.", "Where the asymmetry is near 1, the signs and Vzz's axis say little.", "The line was fitted to shifts from −1.47 to +2.45 mm/s, so one outside that range may be further off."], "structure": {"cell": {"a": 4.303, "c": 10.795}, "sites": [["Ca", "2g", 0, 0.5, 0.2482], ["Au", "1a", 0, 0, 0], ["Au", "2g", 0, 0.5, 0.6326], ["Ga", "1b", 0.5, 0.5, 0], ["Al", "1c", 0.5, 0.5, 0.5], ["Al", "1d", 0, 0, 0.5], ["Al", "2g", 0, 0.5, 0.8641]], "relaxed_in": "r²SCAN", "starting_structure": "a calculated one from the Alexandria database"}, "values": {"sites": {"Au1": {"isomer_shift_mm_per_s": null, "quadrupole_splitting_mm_per_s": -1.15, "Vzz_1e21_V_per_m2": -10.9, "asymmetry": 0, "Vzz_axis": "along c"}, "Au2": {"isomer_shift_mm_per_s": null, "quadrupole_splitting_mm_per_s": -0.29, "Vzz_1e21_V_per_m2": -2.42, "asymmetry": 0.89, "Vzz_axis": "along c (towards a neighbouring Al)"}}}, "ground_state": {"method": "r²SCAN", "program": "dft", "energy_above_hull_meV_per_atom": 25, "magnetic_order": "none"}, "notes_on_the_results": {"notes": ["The parameters are for atoms at rest. Velocities are for the γ ray of 77.3 keV. The splitting has the sign of eQVzz, for the ground level's tabulated quadrupole moment Q of +547 mb (Stone, IAEA, INDC(NDS)-0833, 2021). A site's number counts its element's sites in the structure's order.", "At Au1 the isomer shift comes out as +4.26 mm/s.", "At Au2 the isomer shift comes out as +5.75 mm/s.", "By Löwdin's projections in the DFT code, Au1's d orbitals hold 9.58 electrons, and dxy + dx²−y² − (dxz + dyz)/2 − dz² is 0.00, with z along the axis of Vzz; Au2's d orbitals hold 9.56 electrons, and dxy + dx²−y² − (dxz + dyz)/2 − dz² is +0.01, with z along the axis of Vzz. These counts move charge from anions to cations, so they compare only between sites with like neighbours, and to about 0.03 electron. A positive imbalance makes Vzz more positive, but uneven p orbitals, which aren't counted, often outweigh it.", "The isomer shift is against a source in Pt, from the density at the nucleus by a straight line that is fitted to the measured shifts of 12 sites. It misses those by nearly a fifth of their range, so the shift isn't given as a value."]}, "run_times": {"this_property": ["r²SCAN single point with electric field gradients (10 atoms, 1,960 k-points): 4.0 min on 4 vCPUs (Intel Xeon).", "r²SCAN single point with electric field gradients on a coarser k-mesh as a check (10 atoms, 968 k-points): 1.7 min on 4 vCPUs (Intel Xeon).", "r²SCAN single point (10 atoms, 432 k-points): 28 s on 4 vCPUs (AMD EPYC).", "Together these used 25 vCPU-minutes."]}}